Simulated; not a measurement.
{"formula": "SrMg2In", "space_group": "P4/nmm", "property": "orbital make-up of the electronic states", "method": {"name": "r²SCAN, with Löwdin's projections of the states", "program": "our DFT code", "known_error": "In our tests on 61 crystals, our DFT code and VASP agreed within 0.05 eV on a centre and 1 point on a share nine times in ten, but another choice of orbitals often changes a share by 10 to 60% of itself, and typically moves a centre by 0.1 eV, or by 0.3 for an early metal's d and 0.7 for a metal's p."}, "notes": ["Our DFT code projects the states on free atoms' orbitals, made orthogonal by Löwdin's method, and our own script averages over energy, so counts and shares are approximate.", "A shell's centre is the mean energy of the middle 80% of its filled states, over all its element's atoms, and its marks are the means around their 10% and 90% points. Its count includes its share of the bonds, so a formally empty shell has one too.", "Energies are from the Fermi level, and states are counted down to −17 eV. A shell may have gaps between its marks, so its centre is a mean and needn't be a level. Weight in a distant band can pull a mark far out, and the centre too.", "Densities of states are of both spins, and are converged to about 5%, except beside narrow peaks and in dips. Those at the Fermi level are averaged over about 0.1 eV, so beside a steep edge they take in its tail.", "The rest of the states lies in shells that aren't named, such as most elements' outer s, or in no orbital, as between the atoms. Most metals' empty p shells aren't projected on, so their neighbours' counts and shares take in part of that weight.", "The empty d shell of Sr is projected on for the shares, and not for the counts.", "The d shell of Sr is wide enough to take in part of the neighbours' states, so its weight at the Fermi level can be too high.", "These states are calculated without spin–orbit coupling, which would split In 5p."], "values": {"filled_shells": {"In 5s": {"electrons_per_atom": 1.6, "centre_eV": -5.51, "lower_mark_eV": -6.7, "upper_mark_eV": -2.3}, "In 5p": {"electrons_per_atom": 3.7, "centre_eV": -1.57, "lower_mark_eV": -3.3, "upper_mark_eV": -0.3}}, "states_at_the_fermi_level_per_eV_per_atom": 0.48, "mean_states_per_eV_per_atom_in_ranges_from_the_fermi_level": {"−1.5 to 0 eV": 0.57, "−0.3 to 0 eV": 0.52, "0 to 0.3 eV": 0.44, "0 to 1.5 eV": 0.53}, "shares_at_the_fermi_level_percent": {"In 5p": 44, "Sr 4d": 26, "In 5s": 1, "the rest": 28}, "states_at_the_fermi_level_per_eV_per_atom_of_its_element": {"Sr 4d": 0.5, "In 5s": 0.027, "In 5p": 0.85}}, "structure": {"origin_choice": 2, "cell": {"a": 4.571, "c": 11.497}, "sites": [["Sr", "2c", 0.25, 0.25, 0.2595], ["Mg", "2a", 0.75, 0.25, 0], ["Mg", "2c", 0.25, 0.25, 0.5683], ["In", "2c", 0.25, 0.25, 0.8351]], "relaxed_in": "r²SCAN", "starting_structure": "a calculated one from the Alexandria database"}, "ground_state": {"method": "r²SCAN", "program": "our DFT code", "energy_above_hull_meV_per_atom": 79, "magnetic_order": "none"}, "notes_on_the_results": {"notes": ["Within 1.5 eV of the Fermi level the density of states, per eV and atom and averaged over about 0.1 eV, is highest (0.81) at +1.35 eV. Within 1.5 eV of the Fermi level it is lowest (0.32) at +0.55 eV."]}, "run_times": {"this_property": ["Our DFT code, r²SCAN single point with density of states, 2 runs (8 atoms, 192 k-points, 1,176-point k-mesh for the density of states): 17 to 24 s each on 16 vCPUs (Intel Xeon).", "Of these, the runs added for the analysis of the shells (methods run: r²SCAN) used 6.4 vCPU-minutes.", "Of these, the runs added for the analysis of the Fermi level (methods run: r²SCAN) used 4.5 vCPU-minutes.", "A calculation may also rest on runs that weren't added for it."]}}